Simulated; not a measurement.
{"formula": "PbMnIn2Br6", "space_group": "P2_1/c", "property": "electric field gradients and quadrupole couplings", "method": {"name": "r²SCAN+U+rVV10 (U = 1.7 eV on Mn)", "program": "dft", "known_error": "In our tests on 74 crystals, none a known magnet or with a U, 83 quadrupole couplings lay typically 10% from the measured ones, but small ones can be far off, and in four salts with nearly degenerate d orbitals Fe's Mössbauer splittings were mostly 1.6 to 3 times too large."}, "notes": ["The gradients are for atoms at rest. Vzz is the tensor's principal value of largest size. A coupling is the size of eQVzz/h, for the isotope's tabulated quadrupole moment Q (Stone, IAEA, INDC(NDS)-0833, 2021). A site's number counts its element's sites in the structure's order.", "Spin–orbit coupling is left out, which can move the gradients at and beside Pb and In. In our tests it moved some heavy elements' by next to nothing, and Bi's in Bi₂Se₃ by over half.", "We haven't compared a gradient at Pb with measurement, so the known error doesn't cover it.", "The gradients are those of the magnetic state, whose order, uneven filling of the orbitals or slight distortion can give a site a gradient or an asymmetry that the structure's symmetry forbids. Where it makes a site's atoms differ, the largest is given. An NQR line leaves out the hyperfine field of that order, which would split it.", "The remaining notes are on the crystal's structure and ground state.", "In our tests on five chlorides and bromides, the gap in r²SCAN with a U was up to 1.5 eV too narrow.", "With spin–orbit coupling a gap in r²SCAN+U+rVV10 is usually too narrow, so it needn't be nearer the real one than the gap without.", "r²SCAN+U+rVV10 can choose the wrong magnetic order, or give one to a crystal that really has none."], "caution": "Some of these results are doubtful; see the notes after them.", "values": {"sites": {"Pb": {"Vzz_1e21_V_per_m2": 4.29, "asymmetry": 0.9}, "Mn": {"Vzz_1e21_V_per_m2": -0.46, "asymmetry": 0.78, "isotope": "55Mn", "quadrupole_coupling_size_MHz": 3.66, "highest_NQR_line_MHz": 1.0}, "In": {"Vzz_1e21_V_per_m2": 1.47, "asymmetry": 0.97, "isotope": "115In", "quadrupole_coupling_size_MHz": 27.4, "highest_NQR_line_MHz": 4.21}, "Br1": {"Vzz_1e21_V_per_m2": 15.8, "asymmetry": 0.23, "Vzz_axis": "at 25° to its shortest bond (to Mn)", "isotope": "79Br", "quadrupole_coupling_size_MHz": 118, "highest_NQR_line_MHz": 59.6}, "Br2": {"Vzz_1e21_V_per_m2": 16.6, "asymmetry": 0.13, "Vzz_axis": "at 12° to its shortest bond (to Mn)", "isotope": "79Br", "quadrupole_coupling_size_MHz": 124, "highest_NQR_line_MHz": 62.2}, "Br3": {"Vzz_1e21_V_per_m2": 14.0, "asymmetry": 0.76, "Vzz_axis": "at 18° to its shortest bond (to Mn)", "isotope": "79Br", "quadrupole_coupling_size_MHz": 105, "highest_NQR_line_MHz": 57.1}}}, "structure": {"cell": {"a": 7.171, "b": 8.071, "c": 12.866, "beta": 122.57}, "sites": [["Pb", "2a", 0, 0, 0], ["Mn", "2d", 0.5, 0, 0.5], ["In", "4e", 0.2088, 0.0929, 0.7483], ["Br", "4e", 0.1378, 0.1678, 0.4546], ["Br", "4e", 0.2921, 0.7049, 0.4478], ["Br", "4e", 0.3806, 0.0275, 0.2633]], "relaxed_in": "r²SCAN+U+rVV10 (U = 1.7 eV on Mn)", "starting_structure": "a calculated one from the Alexandria database"}, "ground_state": {"method": "r²SCAN+U+rVV10", "program": "dft", "energy_above_hull_meV_per_atom": 40, "magnetic_order": "antiferromagnetic"}, "notes_on_the_results": {"notes": ["By Löwdin's projections, Br1's p orbital along the axis of Vzz holds 1.74 electrons, and the two across it 1.85 each on average; Br2's p orbital along the axis of Vzz holds 1.74 electrons, and the two across it 1.86 each on average; Br3's p orbital along the axis of Vzz holds 1.75 electrons, and the two across it 1.84 each on average. These counts move charge from anions to cations, so they compare only between sites with like neighbours, and to about 0.03 electron. In our tests an imbalance of under 0.2 electron followed the gradient poorly.", "Where the asymmetry is near 1, Vzz's sign and axis say little.", "The remaining notes are on the crystal's structure and ground state.", "The spins lie 7.2 Å or more apart and hardly couple, so they would be paramagnetic at all but the lowest temperatures.", "The ground state's band edges weren't searched for again with spin–orbit coupling, so its gap with that may be too wide."]}, "run_times": {"this_property": ["r²SCAN+U+rVV10 single point with electric field gradients (40 atoms, 36 k-points, spin-polarised): 1.8 min on 16 vCPUs (Intel Xeon).", "r²SCAN+U+rVV10 single point (40 atoms, 36 k-points, spin-polarised): 2.5 min on 16 vCPUs (Intel Xeon).", "Together these used 69 vCPU-minutes."]}}